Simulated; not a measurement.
{"formula": "Y6TeSe5", "space_group": "C2/m", "property": "Bader charges", "method": {"name": "r²SCAN+rVV10, with Bader's analysis of the density", "program": "our DFT code", "known_error": "In our tests on over 100 crystals, our DFT code's and VASP's mean charges of an element differed by 0.01 e in the median, and by about 0.3 e at most, in perchlorates, where our DFT code's match a calculation with all the electrons."}, "notes": ["Sites are numbered by element in the order of the structure's list, and are given only where an element's atoms differ by 0.05 e or more.", "A Bader charge is not an oxidation state: in a salt it's usually smaller, and in an alloy it also counts how the atoms share the space.", "Our own script averages the atoms' charges, and gives any maximum of the density on a bond between two like atoms of a non-metal or metalloid to those atoms.", "Electrons between the atoms, as in an electride, count as an atom's unless the density has a maximum there.", "The values leave out spin–orbit coupling."], "values": {"mean_charges_e": {"Y": 1.66, "Te": -1.5, "Se": -1.69}, "charges_of_unlike_sites_e": {"Se1": -1.76, "Se2": -1.6, "Se3": -1.75}, "mean_basin_volumes_Å3": {"Y": 16.3, "Te": 38.5, "Se": 31.6}}, "structure": {"cell": {"a": 7.129, "b": 12.326, "c": 7.12, "beta": 109.57}, "sites": [["Y", "4i", 0.2608, 0, 0.7371], ["Y", "8j", 0.2361, 0.3264, 0.7287], ["Te", "2a", 0, 0, 0], ["Se", "2d", 0, 0.5, 0.5], ["Se", "4g", 0, 0.3316, 0], ["Se", "4h", 0, 0.1591, 0.5]], "relaxed_in": "r²SCAN+rVV10", "starting_structure": "a calculated one from the Alexandria database"}, "ground_state": {"method": "r²SCAN+rVV10", "program": "our DFT code", "energy_above_hull_meV_per_atom": 28, "magnetic_order": "none"}, "run_times": {"this_property": ["Our DFT code, r²SCAN+rVV10 single point with Bader charges (12 atoms, 288 k-points): 24 s on 16 vCPUs (AMD EPYC)."]}}